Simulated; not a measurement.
{"formula": "Ca5Mg2Ni2", "space_group": "Cmce", "property": "Bader charges", "method": {"name": "r²SCAN, with Bader's analysis of the density", "program": "our DFT code", "known_error": "In our tests on over 100 crystals, our DFT code's and VASP's mean charges of an element differed by 0.01 e in the median, and by about 0.3 e at most, in perchlorates, where our DFT code's match a calculation with all the electrons."}, "notes": ["Sites are numbered by element in the order of the structure's list, and are given only where an element's atoms differ by 0.05 e or more.", "A Bader charge is not an oxidation state: in a salt it's usually smaller, and in an alloy it also counts how the atoms share the space.", "Our own script averages the atoms' charges, and gives any maximum of the density on a bond between two like atoms of a non-metal or metalloid to those atoms.", "Electrons between the atoms, as in an electride, count as an atom's unless the density has a maximum there."], "structure": {"cell": {"a": 18.265, "b": 7.433, "c": 7.487}, "sites": [["Ca", "4a", 0, 0, 0], ["Ca", "16g", 0.1118, 0.1794, 0.3203], ["Mg", "8d", 0.2298, 0, 0], ["Ni", "8f", 0, 0.1066, 0.608]], "relaxed_in": "r²SCAN", "starting_structure": "a calculated one from the Alexandria database"}, "values": {"mean_charges_e": {"Ca": 1.18, "Mg": -1.12, "Ni": -1.83}, "charges_of_unlike_sites_e": {"Ca1": 1.12, "Ca2": 1.2}, "mean_basin_volumes_Å3": {"Ca": 17.6, "Mg": 49.4, "Ni": 33.6}}, "ground_state": {"method": "r²SCAN", "program": "our DFT code", "energy_above_hull_meV_per_atom": 106, "magnetic_order": "none"}, "run_times": {"this_property": ["Our DFT code, r²SCAN single point with Bader charges (18 atoms, 200 k-points): 45 s on 16 vCPUs (Intel Xeon)."]}}